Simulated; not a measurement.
{"formula": "Y5ScN6", "space_group": "C2/m", "property": "lattice thermal conductivity", "of": {"temperature_K": 300}, "method": {"name": "the phonons' Boltzmann equation with three-phonon, four-phonon and isotope scattering, and wave-like tunnelling between branches, on forces from r²SCAN", "program": "The DFT code, phono3py 4.13 and FourPhonon 1.3, with our own scripts for the force constants", "known_error": "In our test of r²SCAN near 300 K on 44 crystals that are bonded in three dimensions, it lay typically 13% above single crystals' measured values and 50% above polycrystals', and one in ten was off by a factor of 2."}, "notes": ["Y and Sc are ordered here on sites with like surroundings, over which a real sample may mix them at random. The conductivity is the ordered model's. Scattering by disorder is left out, so the disordered alloy's may be several times lower, above all where it mixes unlike masses.", "The conductivity is a mean over directions, for the perfect lattice as it is at 0 K, whether or not that survives to this temperature.", "The force constants were fitted to the forces in 118 randomly displaced supercells, with Born charges found by perturbation theory with r²SCAN.", "The strongest bonds set the cubic forces' share, which says little of a loosely held atom.", "The carriers' medians are weighted by the heat that each mode carries, and that of the free path needn't be the product of the other two. These medians follow whichever modes still carry the heat, so more scattering can raise them.", "Branches are counted from the lowest at each wavevector.", "The phonons' mesh has 810 wavevectors, and a listed mode's share of the heat is that of all its equivalent wavevectors together. The modes nearest Γ also stand for the longer waves that the mesh misses, so their shares, and those of the lowest frequencies, depend on the mesh. The four-phonon rates are sampled at random, so the lifetime and share of a mode that is scattered mostly that way can be far off.", "Tunnelling between branches is in the conductivity, and is left out of the shares of the heat and of the medians.", "The grains' walls are taken to scatter every phonon. The values by axis within one grain have the bulk crystal's tunnelling.", "This cell is nearly made up of copies of a smaller one, whose branches it folds together, so tunnelling's share isn't settled. In our test, on structures that a learned potential relaxed and with its forces, practically pure MgO, Si and AlN in cells of 16 to 64 atoms got 11 to 25% less conductivity than in their own cells, and up to 22% of it counted as tunnelling, against under 1%.", "An element's sites are numbered in the order in which the structure lists them.", "Wavevectors q are in the reciprocal axes of the conventional cell. After ≡ comes the shortest equivalent one."], "structure": {"cell": {"a": 5.923, "b": 10.26, "c": 5.92, "beta": 109.47}, "sites": [["Y", "2a", 0, 0, 0], ["Y", "4g", 0, 0.335, 0], ["Y", "4h", 0, 0.1669, 0.5], ["Sc", "2d", 0, 0.5, 0.5], ["N", "4i", 0.2568, 0, 0.7452], ["N", "8j", 0.2443, 0.3375, 0.7455]], "relaxed_in": "r²SCAN", "starting_structure": "a calculated one from the Alexandria database"}, "values": {"conductivity_W_per_m_K": 7.7, "conductivity_by_axis_W_per_m_K": {"a": 7.9, "b": 7.6, "c": 7.6}, "isotopically_pure_conductivity_W_per_m_K": 7.7, "conductivity_in_100_nm_grains_W_per_m_K": 5.3, "conductivity_by_axis_within_one_100_nm_grain_W_per_m_K": {"a": 5.4, "b": 5.2, "c": 5.4}, "frequency_below_which_heat_is_carried_in_100_nm_grains_cm-1": {"50%": 114, "90%": 292}, "percent_of_heat_by_the_lowest_three_branches_in_100_nm_grains": 61, "lattice_thermal_diffusivity_mm2_per_s": 3.2, "isochoric_heat_capacity_MJ_per_m3_K": 2.42, "heat_carriers": {"median_free_path_nm": 34, "median_speed_km_per_s": 4.0, "median_lifetime_ps": 6.9, "percent_of_heat_capacity_that_carries_half_the_heat": 0.81}, "frequency_below_which_heat_is_carried_cm-1": {"50%": 89, "90%": 242}, "percent_of_heat_by_frequency_cm-1": {"0 to 50": 19, "50 to 100": 38, "100 to 150": 20, "150 to 200": 7, "200 to 250": 7, "250 to 300": 3, "300 to 350": 1, "350 to 400": 2, "over 400": 4}, "percent_of_heat_by_branch": {"1": 15, "2": 35, "3": 24, "4": 2, "5": 1, "6": 1, "7 to 36": 23}, "modes_that_carry_the_most_heat": [{"branch": 2, "at": "q = (0, 1/5, 0)", "equivalent_wavevectors": 2, "frequency_cm-1": 31, "speed_km_per_s": 4.6, "lifetime_ps": 110, "percent_of_heat": 3.8}, {"branch": 3, "at": "q = (1/9, 0, 0)", "equivalent_wavevectors": 2, "frequency_cm-1": 52, "speed_km_per_s": 7.8, "lifetime_ps": 32, "percent_of_heat": 3.0}, {"branch": 2, "at": "q = (1/9, 1/5, 0)", "equivalent_wavevectors": 4, "frequency_cm-1": 44, "speed_km_per_s": 4.5, "lifetime_ps": 49, "percent_of_heat": 2.6}, {"branch": 3, "at": "q = (0, 0, 1/9)", "equivalent_wavevectors": 2, "frequency_cm-1": 52, "speed_km_per_s": 7.8, "lifetime_ps": 28, "percent_of_heat": 2.6}, {"branch": 2, "at": "q = (1/9, 0, −1/9)", "equivalent_wavevectors": 2, "frequency_cm-1": 37, "speed_km_per_s": 4.6, "lifetime_ps": 77, "percent_of_heat": 2.6}, {"branch": 2, "at": "q = (0, 1/5, 1/9)", "equivalent_wavevectors": 4, "frequency_cm-1": 44, "speed_km_per_s": 4.5, "lifetime_ps": 47, "percent_of_heat": 2.5}, {"branch": 1, "at": "q = (1/9, 0, −1/9)", "equivalent_wavevectors": 2, "frequency_cm-1": 36, "speed_km_per_s": 4.5, "lifetime_ps": 69, "percent_of_heat": 2.2}, {"branch": 3, "at": "q = (0, 1/5, 0)", "equivalent_wavevectors": 2, "frequency_cm-1": 51, "speed_km_per_s": 7.7, "lifetime_ps": 22, "percent_of_heat": 2.1}], "heat_capacity_weighted_anharmonic_linewidth_percent_of_frequency": 3.0, "cubic_forces_at_classical_thermal_displacements_percent_of_harmonic": 11, "four_phonon_percent_of_heat_carrying_phonons_scattering": 16, "tunnelling_percent_of_conductivity": null}, "ground_state": {"method": "r²SCAN", "program": "dft", "energy_above_hull_meV_per_atom": 35, "magnetic_order": "none"}, "notes_on_the_results": {"notes": ["The conductivity would be 19% higher without four-phonon scattering, and 1% lower in the relaxation-time approximation.", "Our own correction for the longest sound waves, which phono3py's mesh samples poorly, gives 12% of the conductivity.", "Tunnelling isn't calculated again for the mean values without four-phonon scattering, with one isotope of each element and in grains, but is held at 0.73 W/(m K).", "By the fitted force constants, the lowest optical mode at Γ is 121 cm⁻¹, with 43% of its kinetic energy on N (41% on N2), 42% on Sc and 14% on Y; and the lowest mode of the waves that double the cell, at the zone-boundary point q = (1, 0, 0) ≡ (0, 1, 0), is 99 cm⁻¹, with 62% of its kinetic energy on Y (32% on Y1 and 15% on Y2) and 34% on Sc.", "A separate calculation of its harmonic spectrum, by frozen waves, found no imaginary mode at its own wavevectors.", "The remaining notes are on the crystal's structure and ground state.", "At its size, the gap in r²SCAN is typically 20 to 40% too narrow, by our tests, and can be under half the real one."]}, "run_times": {"this_property": ["Drawing of randomly displaced supercells: 1 s on 4 vCPUs (AMD EPYC).", "r²SCAN single point, 98 runs: from 7 s (48 atoms, 9 k-points) to 22 s (60 atoms, 16 k-points) on 16 vCPUs, summing to 23 min.", "r²SCAN single point, 24 runs: from 17 s (36 atoms, 9 k-points) to 26 s (48 atoms, 2×2×2 k-mesh) on 4 vCPUs (AMD EPYC), summing to 8.6 min.", "r²SCAN DFPT permittivity and Born charges with their ground state (12 atoms, 135 k-points, 525-point k-mesh for the density and further k-points of its own for the field's response): 82 s on 16 vCPUs (AMD EPYC).", "phono3py and FourPhonon, phonon Boltzmann transport with three-phonon scattering and randomly sampled four-phonon processes, after a fit of force constants to given forces (12 atoms, 810 three-phonon q-points): 5.9 min on 16 vCPUs (Intel Xeon).", "Together these used 8.6 vCPU-hours."]}}